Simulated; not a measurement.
{"step": "CH2NH* → CH2* + NH*", "face": "Ru(10-15)", "about": "Part of a network of reactions for the thermal atomic layer deposition of Ru on itself. The slab was cut from the crystal at rev-vdW-DF2's lattice (a = 2.711, c = 4.276 Å), and is 7.2 Å thick, with its lowest 50% of atoms held. It has narrow (0001) terraces, between steps of both close-packed sorts. In rev-vdW-DF2's tests of this slab with Cl, CO and an adatom, a finer k-mesh than the energies' moved an energy of adsorption by up to 0.01 eV (0.6%), a wider cell (where the site was the same) by 0.01 eV (0.6%), and more held layers by 0.13 eV (7.0%), where the percentages are of those energies' mean size.", "method": "Plane-wave PAW DFT in our DFT code. rev-vdW-DF2 made the structures and vibrations, from starts that learned potentials proposed, and r²SCAN+rVV10, optB88-vdW and RPBE are single points on those structures. optB88-vdW is close kin to rev-vdW-DF2, so their agreement shows little, and RPBE has no dispersion, so it binds large fragments too weakly. A star marks what is adsorbed. Each fragment is alone in its cell on a clean face, where a film that grows is crowded and rough. Energies are electronic, with no zero-point energy unless they say so. The slab is Ru80, with its lowest 40 atoms held, in a cell of 1.35 nm² by 22.5 Å, with a dipole correction. Its k-mesh is 2×2 shifted for structures and 3×3 for energies, which are extrapolated from a Gaussian smearing of 0.2 eV. Each energy had a search for lower electronic states. rev-vdW-DF2's also tested for a magnet, and the other methods have spin only where it found one. Wavenumbers are with the slab held still, so by the reduced mass the stretch of a bond to one of its atoms is too low, by up to about half where that atom is much the lighter. Reactants and products are each at their lowest found, and apart, from runs that aren't among those timed here. Free molecules and solids were relaxed in rev-vdW-DF2 too, in cells and meshes of their own, and each method has one cutoff for them and the slab. Atoms count as bonded within 1.22 times the sum of their covalent radii plus 0.1 Å, and hollows of different stacking aren't told apart.", "search": "The learned potential PET-MAD began 18 scans and 40 guesses with the bonds half made, and refined the lowest, which it also tried at 24 other places. Another learned potential climbed from 32 copies of the lowest tops. DFT tried 4 of the lowest paths, and a lower one may exist. Moves between sites and conformers are taken to be faster than the step. One calculator jumped between all these structures, which is the likely cause of any warning on its trajectory's energy.", "known_errors": ["Against 15 barriers of small molecules on Ru, Rh, Ir and NiAl, derived from measurements (three are those of functionals that match molecular beams, one of them RPBE), the mean absolute error was 0.41 eV (46% of the mean size) in rev-vdW-DF2, 0.50 (55%) in r²SCAN+rVV10, 0.35 (39%) in optB88-vdW and 0.16 (18%) in RPBE. On average rev-vdW-DF2 put the 7 from the gas 0.56 eV (77%) too low, the 5 splittings on the surface 0.29 eV (31%) too low and the 3 recombinations 0.28 eV (22%) too high. In rev-vdW-DF2, 29 differences between them of over 0.2 eV (0.87 on average) were 58% off, and 86% had the right sign. So rev-vdW-DF2 missed our pass mark (0.2 eV and 25%, with differences under 50% off and 85% right in sign). RPBE met it. Trends between faces are barely tested. No measured case had a halogen, a precursor or a large ligand, or was on Mo or a silicide.", "A random 162 steps were searched again on PET-MAD alone, about three times as hard and from another seed. In rev-vdW-DF2 its top was over 0.1 eV lower (about 14% of a typical barrier) in 24, and that much higher in 11. Only 10 of the lower ones were converged saddles that lead to the products, and those were at most 0.5 eV lower.", "As a test of the program alone, VASP made r²SCAN+rVV10 single points on the same structures for 1099 steps of smaller fragments without spin. Its barriers differed from our DFT code's by a mean 0.004 eV (0.6% of their mean size), and by at most 0.03."], "outcome": "The top is a saddle that was converged on DFT's forces, with a negative curvature along its mode. DFT relaxations from its two sides gave the structures before and after it. Those could stop at 0.05 eV/Å, so either may be a shelf and no true minimum.", "top_above_the_reactants_eV": {"rev-vdW-DF2": 1.23, "r²SCAN+rVV10": 1.29, "optB88-vdW": 1.26, "RPBE": 1.47, "range": "0.24 eV, 18% of their mean size (0.06 eV without RPBE)"}, "top_above_the_free_molecule_eV": {"rev-vdW-DF2": -1.13, "r²SCAN+rVV10": -1.31, "optB88-vdW": -1.03, "RPBE": -0.17, "range": "1.14 eV, 125% of their mean size (0.28 eV without RPBE)", "signs": "agree"}, "reaction_energy_eV": {"rev-vdW-DF2": -0.4, "r²SCAN+rVV10": -0.48, "optB88-vdW": -0.25, "RPBE": -0.18, "range": "0.30 eV, 92% of their mean size (0.23 eV without RPBE)", "signs": "agree"}, "rates": {"about": "By transition-state theory, at kT/h over the highest in free energy of the top and the two sides, with no tunnelling, diffusion or count of equivalent paths. Where two fragments meet, a constant is per site, and is to be multiplied by both coverages. The adsorbate's atoms vibrate harmonically on a rigid slab, with imaginary modes and those under 50 cm⁻¹ raised to that, which understates the entropy of what is loosely bound.", "°C": [200, 300, 400], "forward": {"rev-vdW-DF2_zero_point_change_to_the_top_eV": -0.16, "rev-vdW-DF2_prefactor_over_the_top_at_300_°C_per_s": "5.5e+12", "log10_rate_constant_per_s": {"rev-vdW-DF2": [1.3, 3.4, 4.9], "r²SCAN+rVV10": [0.7, 2.8, 4.4], "optB88-vdW": [1.0, 3.1, 4.6], "RPBE": [-1.2, 1.3, 3.1], "range": [2.5, 2.1, 1.8], "range_without_RPBE": [0.6, 0.6, 0.5]}}, "backward": {"rev-vdW-DF2_zero_point_change_to_the_top_eV": 0.0, "rev-vdW-DF2_prefactor_over_the_top_at_300_°C_per_s": "1.0e+13", "log10_rate_constant_per_s": {"rev-vdW-DF2": [-4.4, -1.3, 0.8], "r²SCAN+rVV10": [-5.9, -2.5, -0.2], "optB88-vdW": [-3.2, -0.3, 1.7], "RPBE": [-4.6, -1.5, 0.7], "range": [2.7, 2.2, 1.9], "range_without_RPBE": [2.7, 2.2, 1.9]}}, "from_the_gas": {"about": "Of an ideal gas that is trapped at every collision, and then either leaves or takes this step, on 15 sites a nm².", "collisions_per_site_and_s_at_10_Pa": [15000.0, 14000.0, 13000.0], "log10_chance_per_collision": {"rev-vdW-DF2": [0.0, 0.0, 0.0], "r²SCAN+rVV10": [0.0, 0.0, 0.0], "optB88-vdW": [0.0, 0.0, 0.0], "RPBE": [-1.9, -2.3, -2.5], "range": [1.9, 2.3, 2.5], "range_without_RPBE": [0.0, 0.0, 0.0]}}}, "in_rev-vdW-DF2": {"apart": {"CH2NH*": "C to 1 Ru; N to 2 Ru", "CH2*": "C to 3 Ru; H to 1 Ru", "NH*": "N to 3 Ru"}, "along_the_path": {"before": {"eV_against_the_top_on_the_structures_mesh": -0.88, "parting_C1–N4_Å": 1.46, "bonded": "C to 2 Ru; H to 1 Ru; N to 2 Ru"}, "top": {"eV_against_the_top_on_the_structures_mesh": 0.0, "parting_C1–N4_Å": 2.12, "bonded": "C to 2 Ru; N to 2 Ru"}, "after": {"eV_against_the_top_on_the_structures_mesh": -0.94, "parting_C1–N4_Å": 3.66, "bonded": "C to 3 Ru; H to 1 Ru; N to 2 Ru"}}, "at_the_top": {"bonds_to_the_slab_Å": {"C1–Ru(s)": [2.05, 2.3], "N4–Ru(s)": [1.98, 2.01]}, "own_bonds_Å": {"C1–H2": 1.1, "C1–H3": 1.13, "N4–H5": 1.03}, "bader_charge_e": -0.8, "bader_charges_e": {"C1": -0.31, "H2": 0.05, "H3": 0.03, "N4": -0.95, "H5": 0.37}, "work_function_eV": {"clean": 4.87, "with_it": 4.6}, "d_band_centre_of_the_bonded_atoms_when_clean_eV": -1.43, "largest_move_of_a_slab_atom_Å": 0.11, "wavenumbers_cm-1": "489i 171 224 318 468 539 581 590 694 741 871 1286 2608 2979 3339", "structure_Å": "C1 0.00 0.00 0.53; H2 -0.11 0.77 1.31; H3 -0.35 -1.00 0.94; N4 1.94 -0.62 1.10; H5 1.82 -0.60 2.12; Ru(s) 0.45 0.51 -1.40; Ru(s) -1.60 -1.07 -0.72; Ru(s) 2.99 -1.88 -0.07; Ru(s) 2.76 0.73 -0.10"}}, "notes": ["No barrier was sought between the gas and its adsorbed state."], "run_times": ["a search for a fragment's poses with the learned potential PET-MAD (85 atoms): 205 s on 16 vCPUs (Intel Xeon).", "a search for a step's saddles with the learned potential PET-MAD (85 atoms): 728 s on 16 vCPUs (AMD EPYC).", "rev-vdW-DF2 search for a saddle and its ends in our DFT code, with the learned potential PET-MAD choosing the steps, 2 runs (85 atoms): 719 to 1,562 s each on 16 vCPUs (AMD EPYC, Intel Xeon).", "rev-vdW-DF2 relaxation of a slab in our DFT code (80 atoms): 45 s on 16 vCPUs (AMD EPYC).", "rev-vdW-DF2 single point on a slab in our DFT code, with a search for lower electronic states, 3 runs (80 to 85 atoms): 29 to 594 s each on 16 vCPUs (AMD EPYC).", "r²SCAN+rVV10 single point on a slab in our DFT code, with a search for lower electronic states, 2 runs (80 to 85 atoms): 156 to 309 s each on 16 vCPUs (AMD EPYC, Intel Xeon).", "optB88-vdW single point on a slab in our DFT code, with a search for lower electronic states, 2 runs (80 to 85 atoms): 54 to 58 s each on 16 vCPUs (AMD EPYC).", "RPBE single point on a slab in our DFT code, with a search for lower electronic states, 2 runs (80 to 85 atoms): 37 to 100 s each on 16 vCPUs (AMD EPYC).", "searches for saddles and their ends with a learned potential, and not DFT (85 atoms): 51 s on one shared H100.", "rev-vdW-DF2 force constants of an adsorbate by finite differences in our DFT code (85 atoms): 666 s on 16 vCPUs (AMD EPYC)."]}